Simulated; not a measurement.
{"material": "amorphous Si₀.₆Be₀.₄O₁.₆ on 4H-SiC", "family": "amorphous insulators on GaN and silicon carbide", "design": {"channel": "4H-SiC", "host": "Si", "guest": "Be", "share": 0.4, "nitrogen": 0}, "what": "one cell of amorphous Si₀.₆Be₀.₄O₁.₆", "formula": "Be19O77Si29", "method": "Quenched from the melt with the learned potential PET-MAD, which also gave the vibrations, and relaxed with its cell in r²SCAN (our DFT code). The gap with vibrations is from one snapshot, so its difference from the gap at rest is noisy. A gap is at Γ. It passes over one filled level for every 20 anions, and up to as many empty ones that are spread over fewer than ten atoms. The optical permittivity is from r²SCAN in VASP.", "check_against_measurements": {"summary": "Barriers for holes were compared with 18 photoemission values from three groups, mostly of simple oxides on GaN. A change of insulator within one group's values was 0.63 eV off, against 1.03 eV for predicting no change, but among the metal oxides alone it was hardly better than predicting no change. Barriers for electrons failed the same check (1.6 eV off, no better than no change), and oxynitrides, the interface's own dipole and the other properties are unchecked.", "properties": {"barrier for holes": {"bar": "missed, with an error in a change of 0.63 eV, where 0.5 was allowed and predicting no change gives 1.03", "least_change_taken_as_resolved": "0.65 eV"}}, "failed": {"barrier for electrons": "an error in a change of 1.63 eV, against a bar of 0.50 and 1.60 for predicting no change"}}, "known_limit": "Against 12 measured cases on GaN and SiC, ten of this method's conduction edges were within about 0.8 eV, as often high as low. MgO's was about 3 eV too low, and that of an oxide of Al and Ti 1.5 eV too high. So a change in the barrier for electrons between insulators was no better than predicting none.", "caveats": ["By our own rule, a cell is partly crystallised if its cations' strongest Bragg peak is over half a perfect crystal's. Glassy ones have 0.15 to 0.4 of it, and some lie between.", "The hybrid's gaps of these glasses can miss those of real films by about 2 eV either way. Silica's is 9.9 eV against a measured 8.9 (Afanas'ev and Stesmans, 2000), and MgO's barriers on GaN are 2.3 eV for holes and 0.1 for electrons, against a measured 1.2 and 2.8 (Supardan and colleagues, 2019)."], "quench_ps": 13.8, "partly_crystallised": false, "density_g_cm3": 2.292, "optical_permittivity_zz": 2.274, "gap_ev": {"r2scan": 5.29, "hse06": 6.409, "dielectric_dependent_pbe0": 9.099, "dielectric_dependent_pbe0_with_vibrations": 8.572}, "cations": {"Be": {"anions_around": 3.368, "median_bond_angstrom": 1.606}, "Si": {"anions_around": 4.0, "median_bond_angstrom": 1.62}}, "largest_force_left_ev_angstrom": 0.029, "structure_from_learned_potential": {"lattice_angstrom": [[11.717, 0.0, 0.0], [0.0, 11.717, 0.0], [0.0, 0.0, 11.717]], "sites_fractional": [["Be", 0.3629, 0.7376, 0.7272], ["O", 0.3927, 0.2299, 0.499], ["O", 0.0341, 0.4771, 0.1495], ["O", 0.9295, 0.4418, 0.5922], ["Si", 0.4088, 0.3552, 0.4457], ["Be", 0.1152, 0.4027, 0.0561], ["O", 0.9201, 0.9898, 0.9161], ["Si", 0.438, 0.0993, 0.4685], ["Si", 0.2969, 0.0951, 0.2661], ["Si", 0.8158, 0.8909, 0.6625], ["Si", 0.1817, 0.4835, 0.8352], ["O", 0.7279, 0.3523, 0.6234], ["O", 0.7642, 0.1646, 0.7389], ["O", 0.2319, 0.0023, 0.1888], ["O", 0.9438, 0.927, 0.7019], ["Be", 0.6947, 0.7839, 0.0363], ["Si", 0.1983, 0.871, 0.1686], ["O", 0.9029, 0.279, 0.2033], ["Be", 0.0288, 0.5092, 0.6329], ["Si", 0.0202, 0.6563, 0.8358], ["O", 0.2662, 0.1984, 0.9592], ["Si", 0.9532, 0.145, 0.1552], ["O", 0.212, 0.4214, 0.954], ["O", 0.0647, 0.8663, 0.2018], ["O", 0.0631, 0.16, 0.0795], ["O", 0.6781, 0.5865, 0.7456], ["O", 0.3798, 0.1606, 0.1802], ["Si", 0.7733, 0.871, 0.4008], ["O", 0.9946, 0.3683, 0.9885], ["O", 0.1519, 0.6161, 0.86], ["O", 0.1164, 0.5473, 0.5281], ["O", 0.3211, 0.6586, 0.6279], ["O", 0.3031, 0.8364, 0.8078], ["Si", 0.7978, 0.2789, 0.3007], ["O", 0.571, 0.6413, 0.549], ["O", 0.0626, 0.4289, 0.7802], ["O", 0.6398, 0.7271, 0.1426], ["O", 0.3296, 0.0606, 0.776], ["O", 0.6123, 0.5763, 0.3264], ["Be", 0.7255, 0.6963, 0.799], ["Si", 0.5425, 0.2805, 0.9321], ["O", 0.4823, 0.1651, 0.9749], ["O", 0.206, 0.1946, 0.3128], ["Si", 0.678, 0.0663, 0.7906], ["Si", 0.1061, 0.5338, 0.2499], ["Si", 0.5682, 0.6297, 0.1965], ["O", 0.1261, 0.9724, 0.8273], ["Be", 0.4135, 0.4327, 0.7886], ["Be", 0.2215, 0.4974, 0.4504], ["Si", 0.8073, 0.0008, 0.9986], ["O", 0.555, 0.1203, 0.3984], ["O", 0.1564, 0.4282, 0.3353], ["O", 0.7505, 0.5243, 0.4805], ["O", 0.7992, 0.9148, 0.5297], ["O", 0.2715, 0.7959, 0.261], ["O", 0.9323, 0.6959, 0.51], ["Be", 0.2639, 0.6899, 0.5151], ["O", 0.932, 0.5657, 0.8961], ["O", 0.5806, 0.5105, 0.1263], ["Si", 0.6656, 0.6271, 0.4493], ["Be", 0.1461, 0.8958, 0.5132], ["O", 0.8892, 0.8701, 0.3294], ["O", 0.3233, 0.4415, 0.5213], ["O", 0.8046, 0.4506, 0.0828], ["O", 0.2872, 0.4629, 0.7503], ["Be", 0.4847, 0.1238, 0.1096], ["Be", 0.1818, 0.1993, 0.0589], ["O", 0.4357, 0.6507, 0.2245], ["Be", 0.9231, 0.4012, 0.1066], ["Si", 0.56, 0.6052, 0.6836], ["O", 0.0441, 0.6242, 0.3312], ["O", 0.1517, 0.758, 0.4956], ["O", 0.7197, 0.7443, 0.4132], ["O", 0.4269, 0.3619, 0.899], ["Si", 0.7395, 0.2992, 0.7501], ["O", 0.3501, 0.0381, 0.379], ["Si", 0.0063, 0.9402, 0.3076], ["O", 0.6647, 0.7421, 0.9069], ["Si", 0.3379, 0.8514, 0.9564], ["Be", 0.9025, 0.687, 0.6331], ["O", 0.8365, 0.3315, 0.4203], ["Si", 0.3081, 0.6646, 0.2693], ["Si", 0.2396, 0.9576, 0.7486], ["O", 0.5857, 0.0751, 0.1733], ["O", 0.7497, 0.154, 0.3091], ["Si", 0.6365, 0.0711, 0.298], ["O", 0.2109, 0.93, 0.6204], ["Be", 0.4444, 0.0626, 0.7031], ["Be", 0.6097, 0.4381, 0.342], ["O", 0.5378, 0.3955, 0.4355], ["Be", 0.3045, 0.3199, 0.9484], ["O", 0.6192, 0.318, 0.0408], ["Be", 0.3474, 0.5217, 0.6328], ["O", 0.8423, 0.3636, 0.8185], ["O", 0.3571, 0.3637, 0.3147], ["O", 0.2289, 0.8225, 0.0413], ["O", 0.8433, 0.0992, 0.0889], ["Si", 0.2332, 0.3217, 0.2698], ["O", 0.0833, 0.9517, 0.4183], ["O", 0.4908, 0.707, 0.7568], ["Si", 0.6791, 0.4155, 0.1148], ["O", 0.2206, 0.587, 0.1931], ["O", 0.1984, 0.3254, 0.1357], ["O", 0.4752, 0.4942, 0.6899], ["O", 0.9763, 0.0696, 0.2667], ["Si", 0.9483, 0.4276, 0.8725], ["O", 0.775, 0.8819, 0.0515], ["O", 0.3673, 0.9808, 0.9771], ["O", 0.7041, 0.0578, 0.9254], ["Be", 0.3579, 0.0991, 0.9211], ["O", 0.0004, 0.63, 0.7004], ["O", 0.4381, 0.76, 0.9661], ["Be", 0.5358, 0.7395, 0.8852], ["O", 0.6216, 0.3121, 0.8226], ["O", 0.549, 0.095, 0.7678], ["O", 0.6922, 0.368, 0.2541], ["O", 0.6781, 0.9457, 0.3378], ["Si", 0.9985, 0.9213, 0.8304], ["O", 0.0013, 0.786, 0.8688], ["Si", 0.8136, 0.4117, 0.5325], ["Si", 0.0548, 0.6618, 0.4651], ["O", 0.289, 0.6186, 0.4011], ["O", 0.4463, 0.0265, 0.5807], ["O", 0.7137, 0.946, 0.7331], ["O", 0.8078, 0.7534, 0.6992]]}, "structure_after_r2scan": {"lattice_angstrom": [[11.803, 0.013, 0.128], [0.013, 11.858, -0.079], [0.128, -0.079, 11.48]], "sites_fractional": [["Be", 0.3642, 0.7355, 0.728], ["O", 0.3926, 0.2339, 0.5012], ["O", 0.0331, 0.4685, 0.1489], ["O", 0.9162, 0.4632, 0.5894], ["Si", 0.4102, 0.356, 0.4425], ["Be", 0.1139, 0.3957, 0.053], ["O", 0.9206, 0.989, 0.9138], ["Si", 0.4383, 0.105, 0.4686], ["Si", 0.295, 0.0943, 0.2683], ["Si", 0.8192, 0.8882, 0.6662], ["Si", 0.1807, 0.4829, 0.8313], ["O", 0.7236, 0.3583, 0.6241], ["O", 0.7654, 0.1703, 0.7344], ["O", 0.2308, 0.9976, 0.1972], ["O", 0.9499, 0.9146, 0.7], ["Be", 0.6873, 0.7916, 0.0385], ["Si", 0.1967, 0.8694, 0.171], ["O", 0.9062, 0.2764, 0.203], ["Be", 0.0244, 0.5106, 0.6365], ["Si", 0.0216, 0.6559, 0.8427], ["O", 0.2665, 0.1976, 0.954], ["Si", 0.9575, 0.142, 0.1593], ["O", 0.2084, 0.4173, 0.949], ["O", 0.0633, 0.8664, 0.2031], ["O", 0.0675, 0.1546, 0.081], ["O", 0.6778, 0.5863, 0.7479], ["O", 0.377, 0.1557, 0.1775], ["Si", 0.7709, 0.8749, 0.4011], ["O", 0.9973, 0.36, 0.9825], ["O", 0.1525, 0.614, 0.8608], ["O", 0.1146, 0.5453, 0.5307], ["O", 0.3224, 0.6581, 0.627], ["O", 0.3071, 0.8373, 0.8076], ["Si", 0.7974, 0.2807, 0.2995], ["O", 0.5745, 0.6467, 0.5525], ["O", 0.0617, 0.4328, 0.7722], ["O", 0.6309, 0.7388, 0.1477], ["O", 0.3335, 0.0565, 0.775], ["O", 0.6043, 0.5852, 0.3251], ["Be", 0.7227, 0.6966, 0.8014], ["Si", 0.5391, 0.2825, 0.9361], ["O", 0.4813, 0.1657, 0.9729], ["O", 0.205, 0.1947, 0.3146], ["Si", 0.6837, 0.0725, 0.7923], ["Si", 0.1061, 0.5274, 0.2476], ["Si", 0.5657, 0.6336, 0.1928], ["O", 0.1284, 0.9683, 0.8252], ["Be", 0.4128, 0.4312, 0.7861], ["Be", 0.2212, 0.4966, 0.4501], ["Si", 0.8078, 0.0043, 0.999], ["O", 0.5532, 0.1278, 0.3945], ["O", 0.1587, 0.4262, 0.3347], ["O", 0.7334, 0.5141, 0.4605], ["O", 0.7976, 0.9149, 0.5331], ["O", 0.268, 0.7893, 0.2582], ["O", 0.9307, 0.6946, 0.5111], ["Be", 0.2624, 0.688, 0.5146], ["O", 0.937, 0.5632, 0.9047], ["O", 0.5963, 0.5213, 0.1165], ["Si", 0.6631, 0.6337, 0.445], ["Be", 0.1454, 0.8888, 0.5147], ["O", 0.8857, 0.8746, 0.3262], ["O", 0.3236, 0.4432, 0.5183], ["O", 0.8068, 0.4339, 0.0717], ["O", 0.289, 0.463, 0.7474], ["Be", 0.4844, 0.12, 0.107], ["Be", 0.1839, 0.197, 0.0578], ["O", 0.4304, 0.6421, 0.2123], ["Be", 0.924, 0.3899, 0.1037], ["Si", 0.5607, 0.604, 0.6868], ["O", 0.0437, 0.6182, 0.3309], ["O", 0.1493, 0.7533, 0.4975], ["O", 0.7227, 0.7469, 0.412], ["O", 0.4247, 0.3605, 0.8978], ["Si", 0.7399, 0.303, 0.7506], ["O", 0.3499, 0.0422, 0.3823], ["Si", 0.0046, 0.9408, 0.3113], ["O", 0.6603, 0.7436, 0.9102], ["Si", 0.3385, 0.8555, 0.958], ["Be", 0.9017, 0.6862, 0.6372], ["O", 0.838, 0.3297, 0.4223], ["Si", 0.3047, 0.6591, 0.2625], ["Si", 0.2444, 0.9548, 0.7466], ["O", 0.5855, 0.0718, 0.1692], ["O", 0.7465, 0.1587, 0.3047], ["Si", 0.6364, 0.0738, 0.2953], ["O", 0.2195, 0.9244, 0.6159], ["Be", 0.4509, 0.0609, 0.7041], ["Be", 0.6269, 0.4488, 0.3602], ["O", 0.537, 0.3976, 0.4339], ["Be", 0.3024, 0.3185, 0.9451], ["O", 0.6066, 0.3197, 0.0517], ["Be", 0.3494, 0.523, 0.6301], ["O", 0.8434, 0.3677, 0.8152], ["O", 0.3585, 0.3586, 0.3099], ["O", 0.2258, 0.8265, 0.0384], ["O", 0.8488, 0.0951, 0.095], ["Si", 0.2346, 0.3187, 0.2688], ["O", 0.0778, 0.9462, 0.4251], ["O", 0.4893, 0.7041, 0.7614], ["Si", 0.6807, 0.4153, 0.1145], ["O", 0.2179, 0.5818, 0.1861], ["O", 0.1993, 0.3212, 0.1328], ["O", 0.4769, 0.4946, 0.6885], ["O", 0.9791, 0.0707, 0.2745], ["Si", 0.9488, 0.4274, 0.8723], ["O", 0.7683, 0.8879, 0.0486], ["O", 0.368, 0.9834, 0.9801], ["O", 0.7109, 0.0723, 0.9293], ["Be", 0.3583, 0.0992, 0.9205], ["O", 0.9986, 0.6332, 0.7052], ["O", 0.4369, 0.7659, 0.9726], ["Be", 0.533, 0.7399, 0.8896], ["O", 0.6237, 0.3147, 0.8284], ["O", 0.555, 0.094, 0.7673], ["O", 0.6985, 0.376, 0.2572], ["O", 0.6771, 0.9517, 0.3423], ["Si", 0.0023, 0.9163, 0.8313], ["O", 0.0046, 0.785, 0.8773], ["Si", 0.8079, 0.4164, 0.53], ["Si", 0.0534, 0.6578, 0.467], ["O", 0.2863, 0.6159, 0.3976], ["O", 0.4527, 0.0296, 0.5785], ["O", 0.7246, 0.9503, 0.7434], ["O", 0.8048, 0.7533, 0.7022]]}, "run_times": ["r²SCAN and HSE06 on the channel's crystal in our DFT code (8 atoms): 8 s on 16 vCPUs (Intel Xeon).", "melt, quench and vibrations of the glass with PET-MAD, 6 runs (125 atoms): 1,884 to 1,982 s each on 4 vCPUs (AMD EPYC).", "r²SCAN relaxation of the glass in our DFT code, 6 runs (125 atoms): 118 to 364 s each on 16 vCPUs (AMD EPYC).", "levels of the glass in our DFT code, once with HSE06 and twice with dielectric-dependent PBE0, 6 runs (125 atoms): 246 to 397 s each on 16 vCPUs (AMD EPYC, Intel Xeon).", "melt and quench of the insulator on the channel with PET-MAD, 10 runs (297 atoms): 698 to 1,826 s each on 16 vCPUs (AMD EPYC, Intel Xeon).", "r²SCAN relaxation of the stack in our DFT code, 10 runs (393 atoms): 160 to 346 s each on 16 vCPUs (AMD EPYC, Intel Xeon)."]}